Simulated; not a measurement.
{"formula": "SrSb2O6", "space_group": "P-31m", "property": "pair of antisites", "of": {"defect": "Sb and Sr on each other's sites", "charge": 0}, "method": {"name": "r²SCAN supercell, relaxed in a fixed cell", "program": "dft", "known_error": "It wasn't checked against measurement; in our tests larger cells changed it by up to 0.52 eV, and may change it by more where the two atoms aren't neighbours or leave their sites."}, "notes": ["Two nearby atoms of unlike elements, from among Sb and Sr, were exchanged in a supercell of 72 atoms that repeats every 10.6 Å, and all atoms were relaxed in the fixed cell.", "Only the neutral defect was calculated, though in a crystal with a gap a charged one may cost less.", "The values leave out spin–orbit coupling.", "The remaining notes are on the crystal's structure and ground state.", "The gap in r²SCAN is typically 20 to 30% too narrow, by our tests."], "caution": "Some of these results are doubtful; see the notes after them.", "values": {"energy_to_exchange_two_nearby_atoms_eV": 8.92}, "structure": {"cell": {"a": 5.291, "c": 5.397}, "sites": [["Sr", "1a", 0, 0, 0], ["Sb", "2d", "1/3", "2/3", 0.5], ["O", "6k", 0.3771, 0, 0.2951]], "relaxed_in": "r²SCAN", "starting_structure": "a measured one from the Crystallography Open Database"}, "ground_state": {"method": "r²SCAN", "program": "dft", "energy_above_hull_meV_per_atom": 0, "magnetic_order": "none"}, "notes_on_the_results": {"notes": ["The pair is Sb–Sr (4.08 Å), whose exchange takes 8.92 eV.", "The mean distance to the atoms that were nearest to each site goes from 1.99 to 2.43 Å with Sr on Sb's site (6 O, which end at 2.31 to 2.54 Å) and from 2.55 to 2.20 Å with Sb on Sr's site (6 O, which end at 1.93 to 2.92 Å). Those atoms are each site's nearest before the swap, and needn't be so afterwards. The distances that shorten by 0.4 Å or more, to under 3.6 Å, are 2 O–Sb from 2.55 to 1.95 Å, 2 O–Sb from 2.55 to 2.05 Å, 1 O–Sr from 3.66 to 2.63 Å, 2 O–Sr from 3.66 to 2.75 Å, 2 Sb–Sr from 4.08 to 3.56 Å, 2 O–Sr from 3.66 to 3.23 Å and 13 more, which may include new bonds. In all, 2 Sr and 5 O move by 0.6 to 0.9 Å.", "The crystal's gap in r²SCAN is 3.73 eV, and the swap leaves 20.0 electrons in it, about 0.7 eV above the valence band (from 0.3 to 1.3 eV in this cell), and 2.0 empty states in it, about 2.6 eV above the valence band. Further filled levels lie up to about 0.2 eV above the valence band.", "One Sr lies 6.7 Å away, about as far as the supercell reaches, yet its bond to one O, which is 5.0 Å from the defect, goes from 2.55 to 2.78 Å. So the distortion may be that of the defect and its copies together, and a lone one's may differ. A learned potential (PET-OMat) gave DFT its first guess, and found no other low minimum by pushing the atoms around this pair, leaving aside any in which it goes back."]}, "run_times": {"this_property": ["The learned potential PET-OMat, relaxations of a supercell with an antisite pair (72 atoms, 1 defect position): 77 s on 16 vCPUs (AMD EPYC).", "r²SCAN relaxation in a fixed cell, 2 runs (72 atoms, 2×2×2 k-mesh): 58 s (8 steps) and 76 s (15 steps) on 16 vCPUs (AMD EPYC).", "r²SCAN single point, 3 runs (72 atoms): from 46 s to 50 s (both of those: 2×2×2 k-mesh, spin-polarised) on 16 vCPUs (AMD EPYC), summing to 2.4 min.", "r²SCAN single point (9 atoms, 6×6×6 k-mesh): 8 s on 4 vCPUs (AMD EPYC).", "Together these used 95 vCPU-minutes.", "Its runs, timed or not, include those on the perfect crystal."]}}